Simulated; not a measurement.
{"formula": "Sr2In3Sn2", "space_group": "C2/m", "property": "relaxed structure and formation energy", "method": {"name": "r²SCAN", "program": "dft", "known_error": "On alloys and other crystals with few anions or none in our tests, it missed measured formation enthalpies by 0.05 eV per atom and volumes by 1.5% on average. Its competing phases and elements may have used any of our builds. Put on one zero, their energies agreed within 0.13 meV per atom in nine of ten, but about one magnetic run in fifty ended in another state."}, "notes": ["A learned potential took the relaxation's first steps, and DFT finished it. No distortion of lower symmetry was looked for, except any that an order of spins or orbitals brings, so the crystal may be unstable against one.", "The values with spin–orbit coupling rest on a further run, with no atom moved. All the others leave it out.", "The hull is built from a list of measured and predicted phases of these elements, in the same method. Most of those were relaxed by a learned potential and then loosely by DFT, which in a few left the potential's cell as it was.", "The states at the Fermi level are averaged over about 0.1 eV.", "A label such as In1 counts that element's sites, in the structure's order.", "The formation energy is relative to fcc Sr (ferromagnetic in r²SCAN, unlike the real metal; the moments lower that metal by about 8 meV per Sr atom), tetragonal In and grey Sn.", "r²SCAN puts grey tin, the reference for Sn, about 0.1 eV per atom too far below white tin, the metal (against the real difference in Mehl et al., arXiv:2010.07168). So a metal's formation energy can be about 0.1 eV too high for each Sn atom, as our fit to measured intermetallics also finds, with a wide scatter. That changes its energy above the hull only where elemental Sn is a competing phase."], "structure": {"cell": {"a": 11.763, "b": 4.684, "c": 7.838, "beta": 99.94}, "sites": [["Sr", "4i", 0.3831, 0, 0.6851], ["In", "2a", 0, 0, 0], ["In", "4i", 0.3069, 0, 0.1251], ["Sn", "4i", 0.098, 0, 0.6371]], "relaxed_in": "r²SCAN", "before_relaxation": {"source": "a calculated one from the Alexandria database", "space_group": "C2/m", "cell": {"a": 11.823, "b": 4.745, "c": 7.806, "beta": 99.42}, "sites": [["Sr", "4i", 0.385, 0, 0.6854], ["In", "2a", 0, 0, 0], ["In", "4i", 0.3038, 0, 0.1257], ["Sn", "4i", 0.1003, 0, 0.6343]]}}, "values": {"formation_energy_eV_per_atom": -0.452, "energy_above_hull_meV_per_atom": 97, "cohesive_energy_eV_per_atom": 2.92, "band_gap_eV": 0.0, "states_at_fermi_level_per_eV_per_atom": 0.48, "unenhanced_sommerfeld_coefficient_mJ_per_K2_per_mol_of_atoms": 1.12, "density_g_per_cm3": 5.91, "volume_Å3_per_atom": 30.38, "magnetic_order": "none", "formation_energy_with_spin_orbit_eV_per_atom": -0.455, "band_gap_with_spin_orbit_eV": 0.0, "states_at_fermi_level_with_spin_orbit_per_eV_per_atom": 0.47, "dimensions_of_bonding": 3, "is_polar": false, "nearest_neighbours_Å": {"Sn–Sn": 2.87, "In–Sn": 3.08, "Sr–Sn": 3.31}, "neighbours": {"Sr": "5 Sn (1 at 3.31, 2 at 3.48 and 2 at 3.51 Å) and 6 In at 3.51 to 3.72 Å", "In1": "2 Sn at 3.25 Å, 4 Sr at 3.51 Å and 6 In (4 at 3.52 and 2 at 3.57 Å)", "In2": "2 Sn at 3.08 Å, 5 In (2 at 3.20, 2 at 3.52 and 1 at 3.57 Å) and 4 Sr (1 at 3.69, 1 at 3.71 and 2 at 3.72 Å)", "Sn": "1 Sn at 2.87 Å, 3 In (2 at 3.08 and 1 at 3.25 Å) and 5 Sr (1 at 3.31, 2 at 3.48 and 2 at 3.51 Å)"}, "lowest_mixture_of_other_formulas": [{"formula": "SrInSn", "space_group": "P6_3/mmc", "share_of_atoms": 0.714, "formation_energy_eV_per_atom": -0.633, "structure_is_by_analogy": true}, {"formula": "SrIn4", "space_group": "I4/mmm", "share_of_atoms": 0.238, "formation_energy_eV_per_atom": -0.407, "structure_is_from": "the Materials Project"}, {"formula": "Sn", "share_of_atoms": 0.048}], "energy_above_that_mixture_meV_per_atom": 97}, "notes_on_the_results": {"notes": ["Another structure of this formula, one from Alexandria in space group C2/m too but with its atoms arranged differently, lies 54 meV per atom below the crystal. That structure has a formation energy of −0.506 eV per atom and 30.0 Å³ per atom, and is listed with 7 atoms in its primitive cell. On its own mesh of k-points, that structure's gap is zero in r²SCAN.", "No moments survive from a start with parallel spins."]}, "run_times": {"relaxation_and_ground_state": ["The learned potential PET-MAD, first guess at the structure, which DFT may not use (7 atoms): 13 s on 4 vCPUs (Intel Xeon).", "r²SCAN single point, 3 runs (7 atoms): from 16 s (192 k-points, light settings) to 35 s (192 k-points, spin-polarised, light settings) on 4 vCPUs (Intel Xeon), summing to 73 s.", "r²SCAN single point (7 atoms, 480 k-points): 12 s on 16 vCPUs (Intel Xeon).", "r²SCAN relaxation, 2 runs (7 atoms): 20 s (480 k-points, 7 steps) and 23 s (200 k-points, 9 steps) on 16 vCPUs.", "r²SCAN single point with band energies (7 atoms, 200 k-points, bands at 320 k-points): 9 s on 16 vCPUs (AMD EPYC).", "r²SCAN single point with density of states (7 atoms, 108 k-points, 864-point k-mesh for the density of states): 20 s on 16 vCPUs (Intel Xeon).", "r²SCAN+SOC single point with density of states (7 atoms, 108 k-points, 864-point k-mesh for the density of states): 41 s on 16 vCPUs (Intel Xeon).", "Together these used 39 vCPU-minutes."]}}